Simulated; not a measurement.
{"formula": "ScZrAg", "space_group": "Cmcm", "property": "relaxed structure and formation energy", "method": {"name": "r²SCAN", "program": "dft", "known_error": "On alloys and other crystals with few anions or none in our tests, it missed measured formation enthalpies by 0.05 eV per atom and volumes by 1.5% on average. Its competing phases and elements may have used any of our builds. Put on one zero, their energies agreed within 0.13 meV per atom in nine of ten, but about one magnetic run in fifty ended in another state."}, "notes": ["The hull is built from a list of measured and predicted phases of these elements, in the same method. Most of those were relaxed by a learned potential and then loosely by DFT, which in a few left the potential's cell as it was.", "In our tests the cohesive energies of 22 transition metals missed by 0.4 eV per atom on average, and a compound carries its elements' errors in proportion.", "The states at the Fermi level are averaged over about 0.1 eV.", "The formation energy is relative to hcp Sc (ferromagnetic in r²SCAN, unlike the real metal; the moments lower that metal by about 40 meV per Sc atom), ω-Zr (lower in r²SCAN than its usual form) and fcc Ag.", "Our list of phases has no other structure of this formula, so none was compared."], "values": {"formation_energy_eV_per_atom": -0.131, "energy_above_hull_meV_per_atom": 46, "cohesive_energy_eV_per_atom": 4.33, "band_gap_eV": 0.0, "states_at_fermi_level_per_eV_per_atom": 0.91, "unenhanced_sommerfeld_coefficient_mJ_per_K2_per_mol_of_atoms": 2.15, "density_g_per_cm3": 6.41, "volume_Å3_per_atom": 21.07, "magnetic_order": "none", "dimensions_of_bonding": 3, "is_polar": false, "nearest_neighbours_Å": {"Sc–Ag": 2.96, "Zr–Ag": 3.05}, "neighbours": {"Sc": "6 Ag (2 at 2.96 and 4 at 3.00 Å), 4 Zr (2 at 3.19 and 2 at 3.29 Å) and 2 Sc at 3.25 Å [anticuboctahedron]", "Zr": "2 Ag at 3.05 Å, 6 Zr (4 at 3.06 and 2 at 3.25 Å) and 4 Sc (2 at 3.19 and 2 at 3.29 Å) [anticuboctahedron]", "Ag": "6 Sc (2 at 2.96 and 4 at 3.00 Å), 2 Zr at 3.05 Å and 4 Ag (2 at 3.12 and 2 at 3.25 Å) [anticuboctahedron]"}, "lowest_mixture_of_other_formulas": [{"formula": "ScAg", "space_group": "Pm-3m", "share_of_atoms": 0.667, "formation_energy_eV_per_atom": -0.266, "structure_is_from": "the Materials Project"}, {"formula": "Zr", "share_of_atoms": 0.333}], "energy_above_that_mixture_meV_per_atom": 46}, "structure": {"cell": {"a": 3.253, "b": 15.808, "c": 4.917}, "sites": [["Sc", "4c", 0, 0.0954, 0.25], ["Zr", "4c", 0, 0.776, 0.25], ["Ag", "4c", 0, 0.4393, 0.25]], "relaxed_in": "r²SCAN", "before_relaxation": {"source": "a calculated one from the Alexandria database", "space_group": "Cmcm", "cell": {"a": 3.241, "b": 15.917, "c": 4.948}, "sites": [["Sc", "4c", 0, 0.0972, 0.25], ["Zr", "4c", 0, 0.775, 0.25], ["Ag", "4c", 0, 0.4396, 0.25]]}}, "notes_on_the_results": {"notes": ["DFT reaches this structure both by itself and after a learned potential has taken the relaxation's first steps. No distortion of lower symmetry was looked for, except any that an order of spins or orbitals brings, so the crystal may be unstable against one.", "No lower state came from starting with parallel or opposed spins."]}, "run_times": {"relaxation_and_ground_state": ["The learned potential PET-MAD, first guess at the structure, which DFT may not use (6 atoms): 12 s on 4 vCPUs (AMD EPYC).", "r²SCAN single point, 13 runs: from 8 s (6 atoms, 288 k-points, light settings) to 37 s (12 atoms, 144 k-points, spin-polarised, light settings) on 4 vCPUs (AMD EPYC), summing to 4.1 min.", "r²SCAN single point, 4 runs (12 atoms, 144 k-points, spin-polarised, light settings): 12 to 15 s each on 16 vCPUs (AMD EPYC), summing to 54 s.", "r²SCAN relaxation, 2 runs (6 atoms): 13 s (120 k-points, 4 steps) and 33 s (336 k-points, 8 steps) on 4 vCPUs (AMD EPYC).", "r²SCAN single point with band energies (6 atoms, 360 k-points, bands at 291 k-points): 8 s on 16 vCPUs (AMD EPYC).", "Together these used 37 vCPU-minutes."]}}